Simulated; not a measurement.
{"formula": "Ca3Ce2HfP6", "space_group": "C2/m", "property": "orbital make-up of the electronic states", "method": {"name": "r²SCAN, with Löwdin's projections of the states", "program": "our DFT code", "known_error": "In our tests on 61 crystals, our DFT code and VASP agreed within 0.05 eV on a centre and 1 point on a share nine times in ten, but another choice of orbitals often changes a share by 10 to 60% of itself, and typically moves a centre by 0.1 eV, or by 0.3 for an early metal's d and 0.7 for a metal's p."}, "notes": ["Our DFT code projects the states on free atoms' orbitals, made orthogonal by Löwdin's method, and our own script averages over energy, so counts and shares are approximate.", "A shell's centre is the mean energy of the middle 80% of its filled states, over all its element's atoms, and its marks are the means around their 10% and 90% points. Its count includes its share of the bonds, so a formally empty shell has one too.", "The shares of the highest filled and the lowest empty state are means over any states that are degenerate with them. Those within 0.3 eV can differ, since a flatter band nearby can outweigh that state.", "The rest of the states lies in shells that aren't named, such as most elements' outer s, or in no orbital, as between the atoms. Most metals' empty p shells aren't projected on, so their neighbours' counts and shares take in part of that weight.", "The empty d shell of Ca is projected on for the shares, and not for the counts.", "The d shells of Ca and Ce are wide enough to take in part of the neighbours' states, so their weight in the filled states can be too high.", "These states are calculated without spin–orbit coupling, which would split Ce 4f and Hf 5d.", "The remaining notes are on the crystal's structure and ground state.", "r²SCAN leaves the 4f electron of trivalent Ce at the Fermi level, which can make an insulator a metal. A partly filled 4f shell has several states in r²SCAN, and a calculation can end in one that is up to 0.1 eV per atom above the lowest."], "caution": "The crystal's structure or ground state is in some doubt; see the notes after the results.", "values": {"filled_shells": {"Ce 5d": {"electrons_per_atom": 2.3, "centre_eV": null, "lower_mark_eV": null, "upper_mark_eV": -0.9}, "Ce 4f": {"electrons_per_atom": 1.0, "centre_eV": -0.67, "lower_mark_eV": -1.8, "upper_mark_eV": -0.3}, "Hf 5d": {"electrons_per_atom": 2.7, "centre_eV": null, "lower_mark_eV": null, "upper_mark_eV": -1.2}, "P 3p": {"electrons_per_atom": 4.1, "centre_eV": -1.61, "lower_mark_eV": -3.0, "upper_mark_eV": -0.5}}, "shares_within_0.3_eV_of_the_valence_band_top_percent": {"P 3p": 57, "Ce 4f": 33, "Ca 3d": 5, "Ce 5d": 3, "Hf 5d": 1, "the rest": 2}, "shares_within_0.3_eV_of_the_conduction_band_bottom_percent": {"Ce 4f": 91, "Ce 5d": 3, "Ca 3d": 2, "Hf 5d": 2, "P 3p": 1, "the rest": 1}, "shares_of_the_highest_filled_state_percent": {"Ce 4f": 50, "P 3p": 49, "the rest": 1}, "shares_of_the_lowest_empty_state_percent": {"Ce 5d": 32, "Ca 3d": 32, "Hf 5d": 21, "Ce 4f": 6, "P 3p": 4, "the rest": 5}}, "structure": {"cell": {"a": 6.993, "b": 12.117, "c": 7.034, "beta": 109.43}, "sites": [["Ca", "2a", 0, 0, 0], ["Ca", "4g", 0, 0.3314, 0], ["Ce", "4h", 0, 0.1664, 0.5], ["Hf", "2d", 0, 0.5, 0.5], ["P", "4i", 0.2577, 0, 0.7278], ["P", "8j", 0.2354, 0.3405, 0.7282]], "relaxed_in": "r²SCAN", "starting_structure": "a calculated one from the Alexandria database"}, "ground_state": {"method": "r²SCAN", "program": "our DFT code", "energy_above_hull_meV_per_atom": 13, "magnetic_order": "none"}, "notes_on_the_results": {"notes": ["Part of Ce 5d lies far down, among the s bands, which pull its lower mark down to −9.1 eV, and can pull its centre too, which comes out at −2.79 eV, so neither is given as a value.", "Part of Hf 5d lies far down, among the s bands, which pull its lower mark down to −8.0 eV, and can pull its centre too, which comes out at −2.52 eV, so neither is given as a value.", "Energies are from the valence-band top, and states are counted down to −12 eV, or −17 for Ce 5d, Hf 5d and P 3p. A shell may have gaps between its marks, so its centre is a mean and needn't be a level. Weight in a distant band can pull a mark far out, and the centre too.", "The remaining notes are on the crystal's structure and ground state.", "At its size, the gap in r²SCAN is typically 20 to 40% too narrow, by our tests, and can be under half the real one.", "Its Ce comes out tetravalent, with no moment, which is doubtful in a compound without N, O, F or Cl: in our tests Ce was trivalent in all 30 such compounds that had a gap and a measured structure, though most of their formulas ask for that. So the real crystal, if it exists, may have moments on Ce, and then a narrower gap or none, whatever the method's usual error."]}, "run_times": {"this_property": ["Our DFT code, r²SCAN single point with density of states, 2 runs (12 atoms, 5×5×5 k-mesh, 900-point k-mesh for the density of states): 35 to 55 s each on 16 vCPUs (Intel Xeon).", "Of these, the runs added for the analysis of the shells (methods run: r²SCAN) used 9.3 vCPU-minutes.", "Of these, the runs added for the analysis of the band edges (methods run: r²SCAN) used 15 vCPU-minutes.", "A calculation may also rest on runs that weren't added for it."]}}